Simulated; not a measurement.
{"formula": "Cd3PCl3", "space_group": "Pnma", "property": "effective masses", "method": {"name": "r²SCAN+rVV10 without spin–orbit coupling or phonons, as the bare bands' conductivity masses, averaged over each edge's carriers at 300 K", "program": "The DFT code and BoltzTraP2 26.3.1", "known_error": "In our tests against HSE06 with spin–orbit coupling, r²SCAN's mean masses were 8% off for the electrons of 12 semiconductors and 13% off for the holes of nine, which were mostly too light."}, "notes": ["A carrier's mass is the harmonic mean over directions.", "The distance to the next band is the least at one k-point, among the states within 0.1 eV of the edge.", "Coordinates of k are in the reciprocal axes of the conventional cell.", "The remaining notes are on the crystal's structure and ground state.", "The gap in r²SCAN+rVV10 is typically 20 to 30% too narrow, by our tests."], "values": {"electron_mass_mₑ": 0.26, "electron_masses_by_direction_mₑ": {"along a": 0.26, "along b": 0.26, "along c": 0.27}, "electron_density_of_states_mass_mₑ": 0.26, "effective_density_of_conduction_states_at_300_K_per_cm3": 3.3e+18, "conduction_bottom_at": "Γ", "distance_to_the_next_conduction_band_eV": 1.31, "hole_mass_mₑ": 2.8, "hole_masses_by_direction_mₑ": {"along a": 2.2, "along b": 3.0, "along c": 3.4}, "hole_density_of_states_mass_mₑ": 3.6, "effective_density_of_valence_states_at_300_K_per_cm3": 1.7e+20, "valence_top_at": "near k = (0, 0.23, 0)", "distance_to_the_next_valence_band_eV": 0.01}, "structure": {"cell": {"a": 13.053, "b": 7.916, "c": 6.973}, "sites": [["Cd", "4a", 0, 0, 0], ["Cd", "4c", 0.0863, 0.25, 0.4913], ["Cd", "4c", 0.2533, 0.25, -0.002], ["P", "4c", 0.0801, 0.25, 0.1422], ["Cl", "4c", 0.4173, 0.25, 0.8046], ["Cl", "8d", 0.1704, 0.0195, 0.6975]], "relaxed_in": "r²SCAN+rVV10", "starting_structure": "a calculated one from the Materials Cloud three-dimensional crystals database, as copied in the data set Massive Atomic Diversity"}, "ground_state": {"method": "r²SCAN+rVV10", "program": "dft", "energy_above_hull_meV_per_atom": 6, "magnetic_order": "none"}, "run_times": {"this_property": ["r²SCAN+rVV10 single point with band energies, 6 runs (28 atoms, 18 k-points): from 19 s (bands at 24 k-points) to 1.7 min (bands at 320 k-points) on 16 vCPUs, summing to 5.0 min.", "r²SCAN+rVV10 single point with band energies (28 atoms, 18 k-points, bands at 1 k-point): 39 s on 4 vCPUs (Intel Xeon).", "BoltzTraP2, band interpolation and Boltzmann transport (28 atoms, 7 bands, 479 irreducible k-points): 7 s on 4 vCPUs (Intel Xeon).", "Together these used 82 vCPU-minutes."]}}